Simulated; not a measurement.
{"formula": "Ca3Pd4Ga4", "space_group": "I-43m", "property": "Bader charges", "method": {"name": "r²SCAN, with Bader's analysis of the density", "program": "our DFT code", "known_error": "In our tests on over 100 crystals, our DFT code's and VASP's mean charges of an element differed by 0.01 e in the median, and by about 0.3 e at most, in perchlorates, where our DFT code's match a calculation with all the electrons."}, "notes": ["A Bader charge is not an oxidation state: in a salt it's usually smaller, and in an alloy it also counts how the atoms share the space.", "Our own script averages the atoms' charges, and gives any maximum of the density on a bond between two like atoms of a non-metal or metalloid to those atoms.", "Electrons between the atoms, as in an electride, count as an atom's unless the density has a maximum there."], "structure": {"cell": {"a": 7.699}, "sites": [["Ca", "6b", 0, 0.5, 0.5], ["Pd", "8c", 0.1344, 0.1344, 0.1344], ["Ga", "8c", 0.313, 0.313, 0.313]], "relaxed_in": "r²SCAN", "starting_structure": "a calculated one from the Alexandria database"}, "values": {"mean_charges_e": {"Ca": 1.41, "Pd": -1.01, "Ga": -0.05}, "mean_basin_volumes_Å3": {"Ca": 15.3, "Pd": 24.1, "Ga": 21.4}}, "ground_state": {"method": "r²SCAN", "program": "our DFT code", "energy_above_hull_meV_per_atom": 27, "magnetic_order": "none"}, "run_times": {"this_property": ["Our DFT code, r²SCAN single point with Bader charges (11 atoms, 8×8×8 k-mesh): 28 s on 4 vCPUs (AMD EPYC)."]}}